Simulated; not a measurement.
{"formula": "Ba2YbPuO6", "space_group": "C2/m", "property": "a calculation that gave no result", "of": {"calculation": "a calculation of effective masses"}, "method": {"name": "a calculation of effective masses, for the crystal as relaxed in r²SCAN", "program": "dft"}, "notes": ["The remaining notes are on the crystal's structure and ground state.", "r²SCAN binds trivalent Yb too weakly, by about 0.6 eV for each Yb atom beyond its usual error, and divalent YbCl₂ by 0.4, in our tests against measurement. It also puts Yb's filled 4f levels too high, which narrows the gap of a compound of divalent Yb or closes it.", "A partly filled 5f shell has several states in r²SCAN, and a calculation can end in one that is up to 0.1 eV per atom above the lowest, with another gap and another ranking of the magnetic orders. An order of the 5f electrons can distort a crystal far more here than it really does: in our tests it strained a cubic one by 3.5%.", "r²SCAN puts the filled 5f levels of plutonium too high and the empty ones too low, so the real gap may be much wider than r²SCAN's, as it was by 1.5 to 2 eV in our tests of three dioxides.", "r²SCAN can choose the wrong magnetic order, or give one to a crystal that really has none."], "caution": "The crystal's structure or ground state is in some doubt; see the notes after the results.", "structure": {"cell": {"a": 10.543, "b": 6.074, "c": 6.126, "beta": 125.48}, "sites": [["Ba", "4i", 0.2497, 0, 0.7456], ["Yb", "2a", 0, 0, 0], ["Pu", "2d", 0, 0.5, 0.5], ["O", "4i", 0.2556, 0, 0.1943], ["O", "8j", 0.0327, 0.253, 0.2875]], "relaxed_in": "r²SCAN", "starting_structure": "a guess, made by putting other elements into another crystal's structure, and relaxing or resizing it with learned potentials"}, "ground_state": {"method": "r²SCAN", "program": "dft", "energy_above_hull_meV_per_atom": 0, "magnetic_order": "ferromagnetic", "kind_of_order_is_decided_in_this_method": false}, "notes_on_the_results": {"notes": ["The electrons settled in another state when the bands were calculated.", "The remaining notes are on the crystal's structure and ground state.", "The crystal's relaxation began in space group Fm-3m with 10 atoms in the primitive cell, and didn't keep that symmetry.", "The ground state's moments on plutonium are the spins alone, without the orbital moments that spin–orbit coupling brings. The real moments on plutonium, and their order, may be quite different, or they may vanish.", "The magnetic order is undecided, since the runs disagree on how the lowest states rank."]}, "run_times": {"this_calculation": ["r²SCAN single point with band energies, 7 runs (20 atoms, 108 k-points, spin-polarised): from 6.5 min to 44 min (both of those: bands at 300 k-points) on 16 vCPUs, summing to 1.7 h.", "r²SCAN single point with band energies, 2 runs (20 atoms, 108 k-points, bands at 300 k-points, spin-polarised): 3.1 to 5.0 min each on 32 vCPUs (AMD EPYC).", "Together these used 32 vCPU-hours."]}}